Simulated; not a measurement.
{"step": "N2H4* → NH2NH* + H*", "face": "Ru(10-11)", "about": "Part of a network of reactions for the thermal atomic layer deposition of Ru on itself. The slab was cut from the crystal at rev-vdW-DF2's lattice (a = 2.711, c = 4.276 Å), and is 6.5 Å thick, with its lowest 50% of atoms held. In rev-vdW-DF2 its surface energy is 10% above that of the lowest face that was tried, (0001). In rev-vdW-DF2's tests of this slab with Cl, CO and an adatom, a finer k-mesh than the energies' moved an energy of adsorption by up to 0.02 eV (1.0%), a wider cell (where the site was the same) by 0.008 eV (0.4%), and more held layers by 0.09 eV (4.8%), where the percentages are of those energies' mean size.", "method": "Plane-wave PAW DFT in our DFT code. rev-vdW-DF2 made the structures and vibrations, from starts that learned potentials proposed, and r²SCAN+rVV10, optB88-vdW and RPBE are single points on those structures. optB88-vdW is close kin to rev-vdW-DF2, so their agreement shows little, and RPBE has no dispersion, so it binds large fragments too weakly. A star marks what is adsorbed. Each fragment is alone in its cell on a clean face, where a film that grows is crowded and rough. Energies are electronic, with no zero-point energy unless they say so. The slab is Ru56, with its lowest 28 atoms held, in a cell of 0.93 nm² by 22.5 Å, with a dipole correction. Its k-mesh is 2×2 shifted for structures and 3×3 for energies, which are extrapolated from a Gaussian smearing of 0.2 eV. Each energy had a search for lower electronic states. rev-vdW-DF2's also tested for a magnet, and the other methods have spin only where it found one. Wavenumbers are with the slab held still, so by the reduced mass the stretch of a bond to one of its atoms is too low, by up to about half where that atom is much the lighter. Reactants and products are each at their lowest found, and apart, from runs that aren't among those timed here. Free molecules and solids were relaxed in rev-vdW-DF2 too, in cells and meshes of their own, and each method has one cutoff for them and the slab. Atoms count as bonded within 1.22 times the sum of their covalent radii plus 0.1 Å, and hollows of different stacking aren't told apart.", "search": "The learned potential PET-MAD began 18 scans and 40 guesses with the bonds half made, and refined the lowest, which it also tried at 24 other places. Another learned potential climbed from 32 copies of the lowest tops. DFT tried 3 of the lowest paths, and a lower one may exist. Moves between sites and conformers are taken to be faster than the step. One calculator jumped between all these structures, which is the likely cause of any warning on its trajectory's energy.", "known_errors": ["Against 15 barriers of small molecules on Ru, Rh, Ir and NiAl, derived from measurements (three are those of functionals that match molecular beams, one of them RPBE), the mean absolute error was 0.41 eV (46% of the mean size) in rev-vdW-DF2, 0.50 (55%) in r²SCAN+rVV10, 0.35 (39%) in optB88-vdW and 0.16 (18%) in RPBE. On average rev-vdW-DF2 put the 7 from the gas 0.56 eV (77%) too low, the 5 splittings on the surface 0.29 eV (31%) too low and the 3 recombinations 0.28 eV (22%) too high. In rev-vdW-DF2, 29 differences between them of over 0.2 eV (0.87 on average) were 58% off, and 86% had the right sign. So rev-vdW-DF2 missed our pass mark (0.2 eV and 25%, with differences under 50% off and 85% right in sign). RPBE met it. Trends between faces are barely tested. No measured case had a halogen, a precursor or a large ligand, or was on Mo or a silicide.", "A random 162 steps were searched again on PET-MAD alone, about three times as hard and from another seed. In rev-vdW-DF2 its top was over 0.1 eV lower (about 14% of a typical barrier) in 24, and that much higher in 11. Only 10 of the lower ones were converged saddles that lead to the products, and those were at most 0.5 eV lower.", "As a test of the program alone, VASP made r²SCAN+rVV10 single points on the same structures for 1099 steps of smaller fragments without spin. Its barriers differed from our DFT code's by a mean 0.004 eV (0.6% of their mean size), and by at most 0.03."], "outcome": "The top is a saddle that was converged on DFT's forces, with a negative curvature along its mode. DFT relaxations from its two sides gave the structures before and after it. Those could stop at 0.05 eV/Å, so either may be a shelf and no true minimum.", "top_above_the_reactants_eV": {"rev-vdW-DF2": 0.73, "r²SCAN+rVV10": 0.77, "optB88-vdW": 0.78, "RPBE": 0.85, "range": "0.12 eV, 15% of their mean size (0.05 eV without RPBE)"}, "top_above_the_free_molecule_eV": {"rev-vdW-DF2": -1.1, "r²SCAN+rVV10": -1.23, "optB88-vdW": -1.01, "RPBE": -0.11, "range": "1.12 eV, 130% of their mean size (0.22 eV without RPBE)", "signs": "agree"}, "reaction_energy_eV": {"rev-vdW-DF2": -0.89, "r²SCAN+rVV10": -1.0, "optB88-vdW": -0.81, "RPBE": -0.71, "range": "0.29 eV, 34% of their mean size (0.19 eV without RPBE)", "signs": "agree"}, "rates": {"about": "By transition-state theory, at kT/h over the highest in free energy of the top and the two sides, with no tunnelling, diffusion or count of equivalent paths. Where two fragments meet, a constant is per site, and is to be multiplied by both coverages. The adsorbate's atoms vibrate harmonically on a rigid slab, with imaginary modes and those under 50 cm⁻¹ raised to that, which understates the entropy of what is loosely bound.", "°C": [200, 300, 400], "forward": {"rev-vdW-DF2_zero_point_change_to_the_top_eV": -0.22, "rev-vdW-DF2_prefactor_over_the_top_at_300_°C_per_s": "4.7e+12", "log10_rate_constant_per_s": {"rev-vdW-DF2": [7.2, 8.2, 8.9], "r²SCAN+rVV10": [6.7, 7.8, 8.6], "optB88-vdW": [6.6, 7.8, 8.5], "RPBE": [6.0, 7.2, 8.1], "range": [1.2, 1.0, 0.8], "range_without_RPBE": [0.6, 0.4, 0.4]}}, "backward": {"rev-vdW-DF2_zero_point_change_to_the_top_eV": -0.07, "rev-vdW-DF2_prefactor_over_the_top_at_300_°C_per_s": "2.2e+13", "log10_rate_constant_per_s": {"rev-vdW-DF2": [-3.2, -0.3, 1.8], "r²SCAN+rVV10": [-4.8, -1.6, 0.7], "optB88-vdW": [-2.9, 0.0, 2.0], "RPBE": [-2.6, 0.3, 2.3], "range": [2.2, 1.9, 1.6], "range_without_RPBE": [1.9, 1.6, 1.3]}}, "from_the_gas": {"about": "Of an ideal gas that is trapped at every collision, and then either leaves or takes this step, on 15 sites a nm².", "collisions_per_site_and_s_at_10_Pa": [14000.0, 13000.0, 12000.0], "log10_chance_per_collision": {"rev-vdW-DF2": [0.0, 0.0, 0.0], "r²SCAN+rVV10": [0.0, 0.0, 0.0], "optB88-vdW": [0.0, 0.0, 0.0], "RPBE": [-1.8, -2.1, -2.4], "range": [1.8, 2.1, 2.4], "range_without_RPBE": [0.0, 0.0, 0.0]}}}, "in_rev-vdW-DF2": {"apart": {"N2H4*": "N to 1 Ru (×2)", "H*": "H to 3 Ru", "NH2NH*": "N to 2 Ru; N to 1 Ru"}, "along_the_path": {"before": {"eV_against_the_top_on_the_structures_mesh": -0.7, "parting_N4–H5_Å": 1.03, "bonded": "N to 1 Ru (×2)"}, "top": {"eV_against_the_top_on_the_structures_mesh": 0.0, "parting_N4–H5_Å": 1.46, "bonded": "N to 1 Ru (×2); H to 1 Ru"}, "after": {"eV_against_the_top_on_the_structures_mesh": -0.92, "parting_N4–H5_Å": 3.1, "bonded": "N to 1 Ru (×2); H to 3 Ru"}}, "at_the_top": {"bonds_to_the_slab_Å": {"N1–Ru(s)": [2.18], "N4–Ru(s)": [2.07], "H5–Ru(s)": [1.91]}, "own_bonds_Å": {"N1–H2": 1.03, "N1–H3": 1.03, "N1–N4": 1.44, "N4–H6": 1.03}, "bader_charge_e": -0.15, "bader_charges_e": {"N1": -0.69, "H2": 0.39, "H3": 0.38, "N4": -0.66, "H5": 0.06, "H6": 0.37}, "work_function_eV": {"clean": 5.2, "with_it": 4.01}, "d_band_centre_of_the_bonded_atoms_when_clean_eV": -1.38, "largest_move_of_a_slab_atom_Å": 0.12, "wavenumbers_cm-1": "1242i 125 199 252 361 433 527 585 824 889 1028 1072 1196 1271 1543 3275 3312 3375", "structure_Å": "N1 0.00 0.00 2.08; H2 -0.89 0.08 2.59; H3 0.67 -0.58 2.61; N4 0.54 1.31 1.80; H5 1.73 0.86 1.08; H6 0.76 1.84 2.65; Ru(s) -0.36 -0.72 0.05; Ru(s) -0.36 2.09 0.11; Ru(s) 2.32 2.05 -0.28"}}, "notes": ["No barrier was sought between the gas and its adsorbed state."], "run_times": ["a search for a fragment's poses with the learned potential PET-MAD (62 atoms): 149 s on 16 vCPUs (AMD EPYC).", "a search for a step's saddles with the learned potential PET-MAD (62 atoms): 602 s on 16 vCPUs (AMD EPYC).", "rev-vdW-DF2 search for a saddle and its ends in our DFT code, with the learned potential PET-MAD choosing the steps (62 atoms): 477 s on 16 vCPUs (AMD EPYC).", "rev-vdW-DF2 relaxation of a slab in our DFT code (56 atoms): 27 s on 16 vCPUs (AMD EPYC).", "rev-vdW-DF2 single point on a slab in our DFT code, with a search for lower electronic states, 3 runs (56 to 62 atoms): 19 to 239 s each on 16 vCPUs (AMD EPYC).", "r²SCAN+rVV10 single point on a slab in our DFT code, with a search for lower electronic states, 2 runs (56 to 62 atoms): 134 to 312 s each on 16 vCPUs (AMD EPYC, Intel Xeon).", "optB88-vdW single point on a slab in our DFT code, with a search for lower electronic states, 2 runs (56 to 62 atoms): 45 to 124 s each on 16 vCPUs (AMD EPYC, Intel Xeon).", "RPBE single point on a slab in our DFT code, with a search for lower electronic states, 2 runs (56 to 62 atoms): 65 to 127 s each on 16 vCPUs (Intel Xeon).", "searches for saddles and their ends with a learned potential, and not DFT (62 atoms): 11 s on one shared H100.", "rev-vdW-DF2 force constants of an adsorbate by finite differences in our DFT code (62 atoms): 391 s on 16 vCPUs (AMD EPYC)."]}